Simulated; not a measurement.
{"formula": "Tl2CuGeCl5", "space_group": "Cmc2_1", "property": "orbital make-up of the electronic states", "method": {"name": "r²SCAN+rVV10, with Löwdin's projections of the states", "program": "our DFT code", "known_error": "In our tests on 61 crystals, our DFT code and VASP agreed within 0.05 eV on a centre and 1 point on a share nine times in ten, but another choice of orbitals often changes a share by 10 to 60% of itself, and typically moves a centre by 0.1 eV, or by 0.3 for an early metal's d and 0.7 for a metal's p."}, "notes": ["Our DFT code projects the states on free atoms' orbitals, made orthogonal by Löwdin's method, and our own script averages over energy, so counts and shares are approximate.", "A shell's centre is the mean energy of the middle 80% of its filled states, over all its element's atoms, and its marks are the means around their 10% and 90% points. Its count includes its share of the bonds, so a formally empty shell has one too.", "Energies are from the valence-band top, and states are counted down to −12 eV, or −17 for Tl 6s, Tl 6p, Ge 4s, Ge 4p and Cl 3p. A shell may have gaps between its marks, so its centre is a mean and needn't be a level. Weight in a distant band can pull a mark far out, and the centre too.", "The shares of the highest filled and the lowest empty state are means over any states that are degenerate with them. Those within 0.3 eV can differ, since a flatter band nearby can outweigh that state.", "The rest of the states lies in shells that aren't named, such as most elements' outer s, or in no orbital, as between the atoms. Most metals' empty p shells aren't projected on, so their neighbours' counts and shares take in part of that weight.", "These states are calculated without spin–orbit coupling, which would split Tl 6p.", "The remaining notes are on the crystal's structure and ground state.", "r²SCAN binds monovalent Cu in halides too weakly against divalent Cu and the metal, by 0.3 to 0.5 eV for each Cu atom in our tests against measurement. So it makes the real CuCl, CuBr and CuI unstable, and halides with less Cu too stable.", "r²SCAN+rVV10 puts Cu's and Ag's filled d levels too high, so such a compound's gap is typically 1 to 2 eV too narrow, and can close.", "With spin–orbit coupling a gap in r²SCAN+rVV10 is usually too narrow, so it needn't be nearer the real one than the gap without."], "caution": "The crystal's structure or ground state is in some doubt; see the notes after the results.", "values": {"filled_shells": {"Tl 6s": {"electrons_per_atom": 1.9, "centre_eV": -4.68, "lower_mark_eV": -6.5, "upper_mark_eV": -2.2}, "Tl 6p": {"electrons_per_atom": 0.8, "centre_eV": null, "lower_mark_eV": null, "upper_mark_eV": -2.7}, "Cu 3d": {"electrons_per_atom": 9.8, "centre_eV": -0.99, "lower_mark_eV": -2.8, "upper_mark_eV": -0.3}, "Ge 4s": {"electrons_per_atom": 1.9, "centre_eV": -7.05, "lower_mark_eV": -10.7, "upper_mark_eV": -1.8}, "Ge 4p": {"electrons_per_atom": 1.5, "centre_eV": null, "lower_mark_eV": null, "upper_mark_eV": -3.1}, "Cl 3p": {"electrons_per_atom": 5.4, "centre_eV": -4.02, "lower_mark_eV": -5.8, "upper_mark_eV": -2.2}}, "shares_within_0.3_eV_of_the_valence_band_top_percent": {"Cu 3d": 75, "Cl 3p": 21, "Tl 6p": 1, "the rest": 2}, "shares_within_0.3_eV_of_the_conduction_band_bottom_percent": {"Ge 4p": 41, "Tl 6p": 36, "Cl 3p": 7, "Tl 6s": 1, "Cu 3d": 1, "the rest": 15}, "shares_of_the_highest_filled_state_percent": {"Cu 3d": 75, "Cl 3p": 24, "the rest": 1}, "shares_of_the_lowest_empty_state_percent": {"Ge 4p": 58, "Tl 6p": 21, "Cl 3p": 3, "Tl 6s": 2, "the rest": 16}}, "structure": {"cell": {"a": 3.925, "b": 18.223, "c": 12.949}, "sites": [["Tl", "4a", 0, 0.1188, 0], ["Tl", "4a", 0, 0.1176, 0.4039], ["Cu", "4a", 0, 0.4763, 0.2122], ["Ge", "4a", 0, 0.2077, 0.7023], ["Cl", "4a", 0, 0.0306, 0.6297], ["Cl", "4a", 0, 0.2931, 0.062], ["Cl", "4a", 0, 0.29, 0.3444], ["Cl", "4a", 0, 0.3378, 0.7009], ["Cl", "4a", 0, 0.4875, 0.3833]], "relaxed_in": "r²SCAN+rVV10", "starting_structure": "a calculated one from the Alexandria database"}, "ground_state": {"method": "r²SCAN+rVV10", "program": "our DFT code", "energy_above_hull_meV_per_atom": 44, "magnetic_order": "none"}, "notes_on_the_results": {"notes": ["Part of Tl 6p lies far down, among the s bands, which pull its lower mark down to −16.4 eV, and can pull its centre too, which comes out at −6.76 eV, so neither is given as a value.", "Part of Ge 4p lies far down, among the s bands, which pull its lower mark down to −16.3 eV, and can pull its centre too, which comes out at −6.18 eV, so neither is given as a value.", "The remaining notes are on the crystal's structure and ground state.", "The crystal's relaxation moved far from the starting structure."]}, "run_times": {"this_property": ["Our DFT code, r²SCAN+rVV10 single point with density of states (18 atoms, 147 k-points, 1,125-point k-mesh for the density of states): 3.1 min on 16 vCPUs (Intel Xeon)."]}}